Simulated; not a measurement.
{"formula": "SrBiO2(NO3)", "space_group": "Cm", "property": "Seebeck coefficient against doping and temperature", "of": {"carriers": "holes"}, "method": {"name": "Boltzmann equation at a constant relaxation time, on HSE06's bands with spin–orbit coupling, as our own script fitted them to its levels and r²SCAN's", "program": "The DFT code and BoltzTraP2 26.3.1", "known_error": "In our only tests with gaps over 1 eV in r²SCAN, on three oxides and TiCoSb, whose gaps reach 2.2 eV, it fell short of all 14 measured coefficients, typically by a third."}, "notes": ["BoltzTraP2 interpolated the bands from 143 k-points that symmetry leaves distinct, and misses further points near the edges by about 1 meV.", "Each mass is that of one parabolic band with as many holes and the same conductivity or Seebeck coefficient.", "The values without an axis are for grains of all orientations side by side. In so low a symmetry the axes are the conductivity's principal ones, which are found anew at each doping and temperature.", "While one sign of carrier conducts, the coefficient depends on how the relaxation time changes with energy, and not on its length. The second set of values has scattering in proportion to the density of states, which in doped crystals missed measurements by more, nearly always falling short, and sometimes had the wrong sign.", "The highest power factor is sought among the dopings of 10¹⁷ to 10²¹ per cm³ that give the coefficient the carriers' own sign, and leave the Fermi level within 0.5 eV of the gap.", "Doping only moves the Fermi level in the static crystal's bands, which is crude at 10²¹ per cm³. Phonon drag and polarons are left out, and whether the crystal can be so doped or so heated isn't calculated."], "caution": "The crystal's structure or ground state is in some doubt; see the notes after the results.", "values": {"net_doping_per_cm3": [1e+18, 1e+19, 1e+20, 1e+21], "seebeck_coefficient_microvolt_per_K": {"300 K": [596, 398, 207, 65], "600 K": [684, 486, 290, 115], "900 K": [730, 532, 334, 146]}, "seebeck_coefficient_with_scattering_by_density_of_states_microvolt_per_K": {"300 K": [545, 348, 162, 32], "600 K": [632, 434, 239, 78], "900 K": [686, 488, 292, 119]}, "seebeck_coefficient_by_axis_microvolt_per_K": {"best conducting": {"300 K": [591, 394, 202, 82], "600 K": [672, 474, 279, 151], "900 K": [770, 572, 374, 183]}, "second": {"300 K": [586, 388, 196, 66], "600 K": [719, 521, 325, 94], "900 K": [708, 509, 311, 114]}, "third": {"300 K": [616, 419, 228, 41], "600 K": [659, 461, 264, 83], "900 K": [698, 500, 302, 111]}}, "conductivity_over_relaxation_time_1e18_per_ohm_m_s": {"300 K": [0.012, 0.12, 1.2, 10], "600 K": [0.011, 0.11, 1.1, 9.7], "900 K": [0.01, 0.1, 0.99, 8.9]}, "conductivity_over_relaxation_time_by_axis_1e18_per_ohm_m_s": {"best conducting": {"300 K": [0.015, 0.15, 1.4, 12], "600 K": [0.012, 0.12, 1.2, 12], "900 K": [0.012, 0.12, 1.2, 13]}, "second": {"300 K": [0.013, 0.13, 1.2, 11], "600 K": [0.011, 0.11, 1.1, 9.9], "900 K": [0.01, 0.1, 1.0, 8.2]}, "third": {"300 K": [0.0097, 0.098, 1.0, 8.3], "600 K": [0.01, 0.1, 0.98, 7.0], "900 K": [0.0079, 0.079, 0.77, 5.9]}}, "fermi_level_below_the_valence_band_top_eV": {"300 K": [-0.12, -0.05, 0.01, 0.15], "600 K": [-0.29, -0.17, -0.04, 0.13], "900 K": [-0.48, -0.3, -0.12, 0.1]}, "conductivity_mass_in_electron_masses": {"300 K": [2.3, 2.3, 2.3, 2.7], "600 K": [2.5, 2.5, 2.6, 2.9], "900 K": [2.8, 2.8, 2.9, 3.2]}, "seebeck_mass_in_electron_masses": {"300 K": [2.2, 2.2, 2.2, 2.2], "600 K": [2.2, 2.2, 2.2, 2.1], "900 K": [2.1, 2.1, 2.1, 2.0]}, "highest_power_factor_over_relaxation_time_1e10_W_per_m_K2_s": {"300 K": 5.9, "600 K": 14, "900 K": 19}, "doping_at_that_power_factor_per_cm3": {"300 K": 3e+20, "600 K": 6e+20, "900 K": 7e+20}, "seebeck_coefficient_at_that_power_factor_microvolt_per_K": {"300 K": 140, "600 K": 154, "900 K": 173}, "gap_of_these_bands_eV": 3.27}, "structure": {"cell": {"a": 5.688, "b": 14.469, "c": 5.83, "beta": 89.49}, "sites": [["Sr", "4b", 0, 0.1569, 0], ["Bi", "4b", -0.0013, 0.3187, 0.5029], ["N", "2a", 0.4791, 0, 0.9708], ["N", "2a", 0.9818, 0, 0.4744], ["O", "2a", 0.2828, 0, 0.8747], ["O", "2a", 1.0501, 0, 0.2674], ["O", "4b", 0.075, 0.4246, 1.0183], ["O", "4b", 0.2474, 0.2484, 0.2722], ["O", "4b", 0.2476, 0.2493, 0.7328], ["O", "4b", 0.4477, 0.4249, 0.5736]], "relaxed_in": "r²SCAN", "starting_structure": "a calculated one from the Materials Project"}, "ground_state": {"method": "r²SCAN", "program": "dft", "energy_above_hull_meV_per_atom": 0, "magnetic_order": "none"}, "notes_on_the_results": {"notes": ["The bands are r²SCAN's, corrected by a fit to HSE06's own levels at 39 k-points. Near the edges the fit misses a point that is left out of it by about 3 meV, on average.", "The bands have a gap of 3.27 eV, against a gap of 2.39 eV in r²SCAN with spin–orbit coupling.", "Within 0.3 eV of their top, the valence bands have maxima at the zone-boundary point k = (0, 0, 0.5) (one valley). Here k is in the reciprocal axes of the conventional cell. Valleys with a barrier of under 15 meV between them count as one.", "The remaining notes are on the crystal's structure and ground state.", "The crystal's relaxation moved far from the starting structure.", "Learned potentials relaxed some other structures of this formula and put them higher, and DFT didn't calculate them, so one may still be lower.", "Without spin–orbit coupling, a wide gap in r²SCAN of an oxide of Bi is typically within about 10% of the measured edge of absorption."]}, "run_times": {"this_property": ["r²SCAN+SOC single point with band energies, 4 runs (16 atoms, 36 k-points): from 13 s (bands at 9 k-points) to 1.7 min (bands at 116 k-points) on 16 vCPUs, summing to 2.9 min.", "Gaussian-process model of a hybrid's correction to the bands, 3 runs: 1 s each on 4 vCPUs (AMD EPYC), summing to 3 s.", "HSE06+SOC single point with band energies, 2 runs (16 atoms, 20 k-points, light settings): 2.2 min (bands at 12 k-points) and 3.4 min (bands at 18 k-points) on 16 vCPUs (AMD EPYC).", "BoltzTraP2, band interpolation and Boltzmann transport (16 atoms, 14 bands, 143 irreducible k-points): 4 s on 4 vCPUs (AMD EPYC).", "BoltzTraP2, band interpolation and search for valleys (16 atoms, 14 bands, 143 irreducible k-points): 2 s on 4 vCPUs (AMD EPYC).", "Together these used 2.3 vCPU-hours."]}}